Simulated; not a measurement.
{"title": "A matched pair for the selective deposition of HfO₂: Hf(NMe₂)₄, with AcOH as the inhibitor, on W(110) and on ZrO₂", "precursor": "Hf(NMe₂)₄ [tetrakis(dimethylamido)hafnium]", "inhibitor": "AcOH [acetic acid]", "co-reactant": "H₂O [water]", "series": ["Selective deposition: Hf(NMe₂)₄ [tetrakis(dimethylamido)hafnium], after each inhibitor, on two surfaces. The first is bare W(110), and the second is hydroxylated monoclinic ZrO₂(-111), with 4.5 bridging OH per nm²", "Selective deposition: Hf(NMe₂)₄ [tetrakis(dimethylamido)hafnium], after AcOH [acetic acid], on two surfaces. The first is bare W(110), and the second is each member in turn"], "method": "Plane-wave PAW DFT, on periodic slabs. Learned potentials quenched any glass and proposed the poses and paths, and r²SCAN+rVV10 refined the lowest, so it gives the structures, bond lengths and charges. The other functionals' energies are single points on those structures, with hybrids only where the slab has a gap. A lower pose or path may exist, and only a few sorts of first reaction were searched. On a layer those were up to three sorts at what is left of the surface, and one attack on the inhibitor.", "known_errors": "Such calculations failed our test of whether they predict a measured selectivity. A kinetic rule, which we fixed beforehand, turned their energies into a call of growth on one surface, on the other, or with no selectivity. It was right for 22 of 50 published cases (44%), where always saying “no selectivity” is right for 25. Of the 25 selective cases it got 6 and had 3 backwards, and it called 9 of the other 25 selective. Where all the functionals agreed it was right for 19 of 38. On 24 further cases it got 11, as does that same guess. This tests the slabs, the energies and that rule together, and says nothing of any one energy's accuracy. The simpler comparisons of rates that are given here weren't tested themselves, and neither they nor the methods' agreement should be read as a forecast of whether or where a film grows. Each surface is one small, ideal patch, which is taken to stay as it is. A rate is that of the most reactive site that was found, however scarce, so a face with few such sites can seem as reactive as one with many. Steps, grain boundaries, dirt, later reactions, the precursor's decomposition in the gas and the growth of nuclei are left out, so a ratio of first steps' rates isn't a film's selectivity. This method's transition states missed our check against measurements: r²SCAN+rVV10 put 18 of 19, mostly of small molecules on silicon and metals, lower against the gas than experiments do, and was off by 0.38 eV on average (76% of their mean size, or 3.7 decades in a rate at 250 °C), and rev-vdW-DF2 by 0.30 eV (59%). A second check judged r²SCAN+rVV10's mean errors by pass marks that we fixed beforehand. Its measurements are mostly of small molecules, and its desorptions mostly of weakly bound ones, near 200 K. The 55 free-energy barriers to desorption from metals were 22% off, mostly too high, which passes, but is no better than guessing one value for all (rev-vdW-DF2 was 30% off, mostly too low, and misses). Without Au and Ag r²SCAN+rVV10's error is 32%, which would miss. The 31 on bare oxides and graphite were 18% off, which passes (rev-vdW-DF2 was 29% off, and misses). The 20 prefactors of desorption were 1.5 decades off, mostly too high, which only just passes, but is no better than guessing one value for all. The 16 free-energy barriers to a first reaction on metals were 26% off, mostly too low, which misses (rev-vdW-DF2 was 26% off, mostly too low, and misses). The 14 free-energy barriers to a layer's decomposition on metals were 51% off, mostly too high, which misses, and is no better than guessing one value for all (rev-vdW-DF2 was 50% off, and misses). The worst was four times too high, in a perfect layer that left its fragments no free site, and 3 more layers gave no value. The 10 chances that a precursor reacts at a collision were 4.2 decades off, too high in 8, which misses, and is no better than guessing one value for all (rev-vdW-DF2 was 4.0 decades off, too high in 8, and misses). About half of those references are our estimates from the dose that saturates a face, whereas the calculation is for its best site. The 12 chances that H₂ or CH₄ reacts at a collision with a metal were 1.6 decades off, too high in 12, which passes (rev-vdW-DF2 was 1.0 decades off, too high in 10, and passes). The 43 full layers' densities were 27% off, which misses. On metals the outcome was right for 42 of 43 molecules that react on heating, and 18 of 27 that leave whole, which misses. Another 5 of its slowest cases hadn't ended. No rate was checked for a precursor of Mo, Ru or Hf, on a native oxide, or for any precursor on a layer.", "definitions": "Energies are electronic ones, in eV, with no zero-point term. A binding energy, a top and a reaction energy count from the surface and the molecule apart, and are negative where they lie lower. A reaction's top is its highest saddle, or what stands in for one, and its products may lie higher still. Its barrier is that top above the whole molecule's bound state, as it's given. No barrier was searched between that state and the gas or a path's start, so the desorption barrier is taken as the binding's size. A reaction's values are those of the site where its path was followed, and its product may lie lower at another. A table of the fastest reaction's rates takes each method's own fastest at each temperature. But on a layer each reaction's way in from the gas was followed too, and gives the top where it's the harder step. A layer's loss counts from the intact layer, with any co-reactant apart. It's that of one of the better-held molecules, so a weaker one may go sooner, and the last ones later. A method that has no value for it is given r²SCAN+rVV10's in the fates. Those and the uptakes are a freshly dosed layer's, before any co-reactant. A star marks what is bound to the surface, and ·H a molecule or ligand that has taken up a hydrogen.", "rates": {"about": "Rates are by transition-state theory, from each named method's energies on r²SCAN+rVV10's structures, with a value for each temperature. The spread is the range of the methods' logarithms. rev-vdW-DF2 and optB88-vdW are close kin, so their agreement shows little. Gases are ideal, with their translation, rigid rotation, symmetry number and spin. Calculated vibrations are r²SCAN+rVV10's harmonic ones, of the whole molecule and of the surface's light atoms that it engages. A small imaginary one counts as real, and any under 50 cm⁻¹ is raised to that. Estimated vibrations come from a rule of ours, which turns a gas's rigid motions into soft vibrations and is fitted to calculated ones, so their prefactors are only typical ones. On 919 calculated states, most of them outside that fit, it misses the free energy's thermal part by 12% on average (about 13-fold in a rate at 280 °C), and by far more with bulky ligands, so it's shifted to match a like calculated state where there is one. For a bulky precursor that is bonded or reacting on an insulator's layer, that shift instead comes from fits of ours to how tightly its structure is held, made on about 4,000 calculated states. With each face left out in turn, they miss those states' thermal part by 5% on average (about threefold in a rate at 250 °C). They're less sure in the most crowded states, and at a top that is no saddle. On a conductor's layer the same fits are used, and are less sure, since they were made on insulators. They're corrected there by half of their mean miss on the clean face, for that precursor or else for others. Every site is taken to cover 0.2 nm², to match the calculated one, to ignore its neighbours and to trap each molecule that strikes it while it's empty. Desorption follows from that by detailed balance. “At once” marks a constant over kT/h, about 10¹³ s⁻¹, where this theory fails and no spread is given. A reaction's rate is how fast an unreacted site is converted for good, if that were its only reaction. A product can fall back until its by-product leaves, or until a further step uses it up, which is assumed to take a second. Only the time that a site spends unreacted is counted, so a rate can exceed that step's. A reaction with no barrier, whose product lies below the bound molecule, is taken straight from the gas, with no wait as that molecule, so its rate is an upper limit. A layer's group that leaves as a molecule counts as lost only once it's in the gas. An H atom that splits off an arriving molecule on a metal is assumed not to return. The rate includes the wait for a molecule, so it can't exceed the collisions, and methods that all reach that limit may still differ on the barrier. Tunnelling, other conformers and a weakly bound molecule's free gliding are left out, so the spread isn't the whole error. These are single steps on an ideal face, and not rates of growth.", "celsius": [150, 250, 350], "pressures_Pa": {"precursor": 10, "inhibitor": 100, "co-reactant": 100}}, "surfaces": {"W(110)": {"is": "bare W(110)", "work_function_eV": {"r²SCAN+rVV10": 4.99}}, "ZrO₂": {"is": "hydroxylated monoclinic ZrO₂(-111), with 4.5 bridging OH per nm²", "note": "Every OH bridges two Zr, whereas half of those on the like face of HfO₂ are terminal, so the two differ in their sites as well as their cation.", "slab's_band_edges_from_the_vacuum_eV": {"r²SCAN+rVV10": {"highest_filled": -6.52, "lowest_empty": -2.09}, "HSE06-D3(BJ)": {"highest_filled": -7.22, "lowest_empty": -1.67}}}}, "precursor_on_the_clean_surfaces": {"W(110)": {"whole_molecule": {"held_by": "3 bonds between its Hf and the face's W and 3 bonds between its N and the face's W", "shortest_distances_Å": {"its Hf to the face's W": 2.97, "its N to the face's W": 2.3}, "its_most_stretched_bond": "Hf–N, by 7%", "bader_charge_of_the_bound_molecule_e": -0.37, "binding_energy_eV": {"r²SCAN+rVV10": -4.02, "rev-vdW-DF2": -3.41, "optB88-vdW": -3.36, "spread": "0.66 eV (16%)"}, "vibrations": "calculated", "desorption": {"log10_prefactor_per_second_at_250_C": 23.8, "log10_rate_constant_per_second": {"r²SCAN+rVV10": [-23.7, -14.6, -8.5], "rev-vdW-DF2": [-16.6, -8.8, -3.6], "optB88-vdW": [-15.9, -8.3, -3.2], "spread": [7.8, 6.3, 5.3]}}}, "fastest_reaction_by_r²SCAN+rVV10_at_250_C": {"equation": "Hf(NMe₂)₄ → C₈H₂₃HfN₄* + H*, by C–H scission", "sort": "scission of one of its C–H bonds", "lengths_at_its_top_Å": {"C–H, parting": 1.48}, "bader_charge_of_the_gas's_atoms_at_its_end_e": -1.24, "vibrations": "calculated", "log10_prefactor_per_second_at_250_C": 13.2}, "other_reactions": [{"equation": "Hf(NMe₂)₄ → Hf(NMe₂)₃* + NMe₂*", "doubts": ["Some of these results are doubtful; see the notes after them."], "notes_on_the_results": {"doubts": ["At 250 °C its product mostly falls back.", "One of its bonds parts where no saddle was located, so its saddle is that of another stage."]}}]}, "ZrO₂": {"cell": "1.33 nm², 126 atoms before the gas, 1×1 k-points and 540 eV", "doubts": ["Some of these results are doubtful; see the notes after them."], "whole_molecule": {"held_by": "2 bonds between its Hf and the face's O, 2 bonds between its N and the face's Zr and 1 hydrogen bond between its N and the face's H", "shortest_distances_Å": {"its Hf to the face's O": 2.16, "its N to the face's Zr": 2.42, "its N to the face's H": 1.93}, "its_most_stretched_bond": "Hf–N, by 14%", "bader_charge_of_the_bound_molecule_e": 0.07, "binding_energy_eV": {"r²SCAN+rVV10": -2.99, "rev-vdW-DF2": -2.35, "optB88-vdW": -2.74, "HSE06-D3(BJ)": -3.18, "ωB97M-V": -3.26, "spread": "0.91 eV (30%)"}, "vibrations": "calculated", "desorption": {"log10_prefactor_per_second_at_250_C": 25.3, "log10_rate_constant_per_second": {"r²SCAN+rVV10": [-8.6, -2.1, 2.3], "rev-vdW-DF2": [-1.0, 4.0, 7.4], "optB88-vdW": [-5.6, 0.3, 4.3], "HSE06-D3(BJ)": [-10.9, -3.9, 0.7], "ωB97M-V": [-11.8, -4.7, 0.1], "spread": [10.8, 8.7, 7.3]}}}, "fastest_reaction_by_r²SCAN+rVV10_at_250_C": {"equation": "O–H* + Hf(NMe₂)₄ → O–Hf(NMe₂)₃* + HNMe₂", "doubts": ["Its top is the highest structure on the lowest way through all that DFT's search calculated, and may be no true saddle.", "Some of these results are doubtful; see the notes after them."], "sort": "exchange of its NMe₂ with the face's O–H", "lengths_at_its_top_Å": {"O–H, parting": 1.19, "H–N, forming": 1.36, "Hf–O, forming": 2.13}, "reaction_energy_with_the_by_product_in_the_gas_eV": {"r²SCAN+rVV10": -3.19, "rev-vdW-DF2": -2.72, "optB88-vdW": -2.97, "HSE06-D3(BJ)": -3.5, "ωB97M-V": -3.37, "spread": "0.78 eV (24%)"}, "desorption_barrier_of_the_by_product_eV": {"r²SCAN+rVV10": 0.72, "rev-vdW-DF2": 0.64, "optB88-vdW": 0.77, "HSE06-D3(BJ)": 0.72, "ωB97M-V": 0.7, "spread": "0.13 eV (18%)"}, "vibrations": "calculated", "log10_prefactor_per_second_at_250_C": 12.8, "notes_on_the_results": {"doubts": ["An approximate top stands in for its transition state, so its rate is rough."]}}, "other_reactions": [{"equation": "Hf(NMe₂)₄ → Hf(NMe₂)₃* + NMe₂*", "notes_on_the_results": {"doubts": ["At 250 °C its product mostly falls back."]}}], "notes_on_the_results": {"doubts": ["The face has rearranged under the bound molecule, in that 1 of its Zr–O bonds parted. The binding includes that, and no barrier to it was searched for."]}}}, "inhibitor_on_the_clean_surfaces": {"W(110)": {"doubts": ["Some of these results are doubtful; see the notes after them."], "whole_molecule": {"held_by": "1 bond between its C and the face's W and 3 bonds between its O and the face's W", "shortest_distances_Å": {"its C to the face's W": 2.2, "its O to the face's W": 2.11}, "its_most_stretched_bond": "C–O, by 21%", "bader_charge_of_the_bound_molecule_e": -1.06, "binding_energy_eV": {"r²SCAN+rVV10": -2.12, "rev-vdW-DF2": -1.82, "optB88-vdW": -1.83, "spread": "0.30 eV (14%)"}, "vibrations": "calculated", "desorption": {"log10_prefactor_per_second_at_250_C": 18.9, "log10_rate_constant_per_second": {"r²SCAN+rVV10": [-5.9, -1.2, 2.0], "rev-vdW-DF2": [-2.4, 1.7, 4.5], "optB88-vdW": [-2.5, 1.6, 4.4], "spread": [3.5, 2.9, 2.5]}}}, "fastest_reaction_by_r²SCAN+rVV10_at_250_C": {"equation": "AcOH → OAc* + H*, by O–H scission", "sort": "scission of its O–H bond", "lengths_at_its_top_Å": {"O–H, parting": 1.28}, "bader_charge_of_the_gas's_atoms_at_its_end_e": -1.18, "reaction_energy_eV": {"r²SCAN+rVV10": -3.07, "rev-vdW-DF2": -2.72, "optB88-vdW": -2.76, "spread": "0.35 eV (11%)"}, "vibrations": "calculated and estimated", "log10_prefactor_per_second_at_250_C": 15.1}, "other_reactions": [{"equation": "AcOH → C₂H₃O₂* + H*, by C–H scission", "doubts": ["Some of these results are doubtful; see the notes after them."], "r²SCAN+rVV10": {"reaction_energy_eV": -2.24}, "notes_on_the_results": {"doubts": ["Its reaction energy is that of a lower form of the product, to which no way was calculated."]}}], "notes_on_the_results": {"doubts": ["The bound molecule has a bond far longer than in the gas (C–O, by 21%), so it's only loosely called whole."]}}, "ZrO₂": {"cell": "1.33 nm², 126 atoms before the gas, 1×1 k-points and 540 eV", "doubts": ["Some of these results are doubtful; see the notes after them."], "whole_molecule": {"held_by": "1 bond between its O and the face's Zr and 1 hydrogen bond between its H and the face's O", "shortest_distances_Å": {"its O to the face's Zr": 2.22, "its H to the face's O": 1.36}, "its_most_stretched_bond": "O–H, by 13%", "bader_charge_of_the_bound_molecule_e": -0.03, "binding_energy_eV": {"r²SCAN+rVV10": -1.53, "rev-vdW-DF2": -1.36, "optB88-vdW": -1.48, "HSE06-D3(BJ)": -1.56, "ωB97M-V": -1.49, "spread": "0.20 eV (13%)"}, "vibrations": "calculated", "desorption": {"log10_prefactor_per_second_at_250_C": 17.1, "log10_rate_constant_per_second": {"r²SCAN+rVV10": [-0.8, 2.6, 4.9], "rev-vdW-DF2": [1.2, 4.2, 6.3], "optB88-vdW": [-0.1, 3.2, 5.4], "HSE06-D3(BJ)": [-1.2, 2.3, 4.7], "ωB97M-V": [-0.3, 3.1, 5.3], "spread": [2.4, 1.9, 1.6]}}}, "fastest_reaction_by_r²SCAN+rVV10_at_250_C": {"equation": "OH* + AcOH → OAc* + H₂O", "doubts": ["Some of these results are doubtful; see the notes after them."], "sort": "condensation of its O–H with the face's O–H group", "reaction_energy_with_the_by_product_in_the_gas_eV": {"r²SCAN+rVV10": -1.11, "rev-vdW-DF2": -1.0, "optB88-vdW": -1.07, "HSE06-D3(BJ)": -1.2, "ωB97M-V": -1.16, "spread": "0.20 eV (18%)"}, "desorption_barrier_of_the_by_product_eV": {"r²SCAN+rVV10": 0.59, "rev-vdW-DF2": 0.48, "optB88-vdW": 0.52, "HSE06-D3(BJ)": 0.47, "ωB97M-V": 0.52, "spread": "0.12 eV (20%)"}, "vibrations": "calculated", "notes_on_the_results": {"doubts": ["No barrier was found on the path to its product, so its rate is an upper limit."]}}, "other_reactions": [{"equation": "AcOH → OAc* + H*, by O–H scission", "r²SCAN+rVV10": {"reaction_energy_eV": -1.54}, "notes_on_the_results": {"doubts": ["No barrier was found.", "At 250 °C its product mostly falls back."]}}], "notes_on_the_results": {"doubts": ["The face has rearranged under the bound molecule, in that 1 of its Zr–O bonds parted. The binding includes that, and no barrier to it was searched for."]}}}, "inhibitor_layers": {"W(110)": {"molecules_in_the_cell": 11, "molecules_per_nm2": 7.4, "height_Å": 4.7, "bonds_to_the_face": {"O–W": {"for_each_molecule": 1.9, "mean_Å": 2.08}}, "share_of_the_face_hidden_from_above": 0.98, "widest_opening_from_above_Å": 0.5, "widest_opening_with_one_missing_Å": 0.9, "energy_of_adding_the_first_eV": {"r²SCAN+rVV10": -2.27, "rev-vdW-DF2": -2.1, "optB88-vdW": -2.2, "spread": "0.17 eV (7%)"}, "loss_by_heat": {"equation": "C₂H₃O₂* → C₂H₃O* + O*", "doubts": ["An acid's layer on a metal may also decompose by C–H scission, which wasn't searched, and so may go far sooner than this.", "Some of these results are doubtful; see the notes after them."], "reaction_energy_eV": {"r²SCAN+rVV10": 2.0, "rev-vdW-DF2": 1.94, "optB88-vdW": 1.96, "spread": "0.06 eV (3%)"}, "vibrations": "calculated and estimated", "log10_rate_of_crossing_its_top_per_molecule_per_second": {"r²SCAN+rVV10": [-12.4, -7.5, -4.1], "rev-vdW-DF2": [-11.5, -6.8, -3.5], "optB88-vdW": [-12.0, -7.2, -3.9], "spread": [0.9, 0.7, 0.6]}, "notes_on_the_results": {"doubts": ["By r²SCAN+rVV10 at 250 °C its product mostly falls back, so its rate of crossing is an upper limit on its decomposing by this path.", "In C₂H₃O₂* → C₂H₃O* + O* nothing was followed to the gas. Its products lie where the path ended, which may be far above their lowest places. So the molecule may decompose nearly as fast as it crosses that top.", "The layer is crowded, in that its weakest molecule gains 1.5 eV less than a lone one in r²SCAN+rVV10. Any one molecule's loss can relieve that, so a fast loss may only thin the layer."]}}, "loss_by_H₂O": {"equation": "C₂H₃O₂* + H₂O → AcOH + OH*", "doubts": ["Some of these results are doubtful; see the notes after them."], "reaction_energy_with_the_by_product_in_the_gas_eV": {"r²SCAN+rVV10": 1.15, "optB88-vdW": 1.14}, "the_same_with_the_product_settled_to_a_lower_form_which_the_rates_do_not_use_eV": {"r²SCAN+rVV10": 0.74, "rev-vdW-DF2": 0.55, "optB88-vdW": 0.64, "spread": "0.19 eV (26%)"}, "vibrations": "calculated", "log10_rate_per_molecule_per_second": {"r²SCAN+rVV10": [-23.5, -18.8, -15.6], "rev-vdW-DF2": [-25.2, -20.2, -16.8], "optB88-vdW": [-25.2, -20.1, -16.7], "spread": [1.7, 1.4, 1.2]}, "notes_on_the_results": {"doubts": ["Its saddle is DFT's version of a proposed path's top, and wasn't joined to the reactants and the product, so a higher one may lie on the way.", "The layer is crowded, in that its weakest molecule gains 1.5 eV less than a lone one in r²SCAN+rVV10. Any one molecule's loss can relieve that, so a fast loss may only thin the layer."]}}}, "ZrO₂": {"form": "a layer of C₂H₃O₂ from AcOH, held by O–Zr bonds, in place of some of the face's OH (AcOH + OH* → C₂H₃O₂* + H₂O)", "molecules_in_the_cell": 6, "molecules_per_nm2": 4.5, "height_Å": 3.0, "bonds_to_the_face": {"O–Zr": {"for_each_molecule": 2.5, "mean_Å": 2.29}, "C–Zr": {"for_each_molecule": 0.2, "mean_Å": 2.72}}, "share_of_the_face_hidden_from_above": 0.72, "widest_opening_from_above_Å": 3.2, "widest_opening_with_one_missing_Å": 4.3, "energy_of_adding_the_first_eV": {"r²SCAN+rVV10": -1.11, "rev-vdW-DF2": -1.0, "optB88-vdW": -1.07, "HSE06-D3(BJ)": -1.19, "ωB97M-V": -1.16, "spread": "0.19 eV (17%)"}, "loss_by_H₂O": {"equation": "C₂H₃O₂* + H₂O → AcOH + OH*", "doubts": ["Some of these results are doubtful; see the notes after them."], "note": "In r²SCAN+rVV10 its top is crossed far faster than this, and the rate is set by the escape of what leaves.", "reaction_energy_with_the_by_product_adsorbed_eV": {"r²SCAN+rVV10": 0.06, "rev-vdW-DF2": 0.17, "optB88-vdW": 0.11, "HSE06-D3(BJ)": 0.15, "ωB97M-V": 0.13, "spread": "0.11 eV"}, "reaction_energy_with_the_by_product_in_the_gas_eV": {"r²SCAN+rVV10": 1.16, "rev-vdW-DF2": 1.02, "optB88-vdW": 1.14, "HSE06-D3(BJ)": 1.1, "ωB97M-V": 1.24, "spread": "0.22 eV (19%)"}, "vibrations": "calculated", "log10_rate_per_molecule_per_second": {"r²SCAN+rVV10": [-8.4, -3.5, -1.4], "rev-vdW-DF2": [-5.1, -2.0, -1.1], "optB88-vdW": [-7.3, -3.0, -1.2], "HSE06-D3(BJ)": [-6.5, -2.6, -1.2], "ωB97M-V": [-9.4, -4.2, -2.0], "spread": [4.3, 2.2, 0.9]}, "notes_on_the_results": {"doubts": ["A stretch of its way has no located saddle, and a higher one may lie there.", "Its saddle is very loose, or another motion's.", "The layer is crowded, in that its weakest molecule gains 0.8 eV less than a lone one in r²SCAN+rVV10. Any one molecule's loss can relieve that, so a fast loss may only thin the layer."]}}}}, "precursor_on_a_full_layer": {"W(110)": {"cell": "1.48 nm², with 161 atoms in the slab and its layer, 2×2 k-points and a cutoff of 540 eV", "whole_molecule": {"held_by": "no bond or hydrogen bond, going by distances", "shortest_distances_Å": {"its H to an inhibitor's O": 2.4}, "height_of_its_Hf_above_the_undisturbed_layer's_highest_heavy_atom_Å": 4.4, "bader_charge_of_the_bound_molecule_e": 0.0, "binding_energy_eV": {"r²SCAN+rVV10": -0.6, "rev-vdW-DF2": -0.51, "optB88-vdW": -0.77, "spread": "0.26 eV (43%)"}, "vibrations": "estimated", "desorption": {"log10_rate_constant_per_second": {"r²SCAN+rVV10": ["at once", "at once", "at once"], "rev-vdW-DF2": ["at once", "at once", "at once"], "optB88-vdW": [11.2, 12.7, "at once"]}}}, "fastest_reaction_by_r²SCAN+rVV10_at_250_C": {"equation": "Hf(NMe₂)₄ → C₈H₂₃HfN₄* + H*, by C–H scission", "doubts": ["Some of these results are doubtful; see the notes after them."], "sort": "scission of one of its C–H bonds", "lengths_at_its_top_Å": {"C–H, parting": 1.61}, "vibrations": "estimated", "log10_prefactor_per_second_at_250_C": 9.1, "notes_on_the_results": {"doubts": ["The search moved inhibitors by up to 2.5 Å across the face, and the energies include that. No barrier to those moves was calculated, so the layer may block more than this shows."]}}}}, "precursor_on_a_layer_with_one_molecule_missing": {"W(110)": {"cell": "1.48 nm², with 154 atoms in the slab and its layer, 2×2 k-points and a cutoff of 540 eV", "whole_molecule": {"held_by": "no bond or hydrogen bond, going by distances", "shortest_distances_Å": {"its H to an inhibitor's H": 2.16}, "height_of_its_Hf_above_the_undisturbed_layer's_highest_heavy_atom_Å": 4.2, "bader_charge_of_the_bound_molecule_e": 0.01, "binding_energy_eV": {"r²SCAN+rVV10": -0.54, "rev-vdW-DF2": -0.44, "optB88-vdW": -0.7, "spread": "0.26 eV (48%)"}, "vibrations": "estimated", "desorption": {"log10_rate_constant_per_second": {"r²SCAN+rVV10": ["at once", "at once", "at once"], "rev-vdW-DF2": ["at once", "at once", "at once"], "optB88-vdW": [12.0, "at once", "at once"]}}}, "fastest_reaction_by_r²SCAN+rVV10_at_250_C": {"equation": "Hf(NMe₂)₄ → C₈H₂₃HfN₄* + H*, by C–H scission", "doubts": ["Some of these results are doubtful; see the notes after them."], "sort": "scission of one of its C–H bonds", "lengths_at_its_top_Å": {"C–H, parting": 1.98}, "vibrations": "estimated", "log10_prefactor_per_second_at_250_C": 10.9, "notes_on_the_results": {"doubts": ["By r²SCAN+rVV10 at 250 °C its H could return within a second, so its rate holds only if that H is carried off.", "Its product has a HfC₈H₂₃N₄ with no bond to the face or the layer. Whether that would stay wasn't calculated."]}}}, "ZrO₂": {"cell": "1.33 nm², with 151 atoms in the slab and its layer, 1×1 k-points and a cutoff of 540 eV", "not_searched": ["The clean face's reaction Hf(NMe₂)₄ → Hf(NMe₂)₃* + NMe₂* wasn't searched here."], "whole_molecule": {"held_by": "bonding of its Hf to an inhibitor's O and hydrogen bonding of its N to the face's H", "shortest_distances_Å": {"its N to the face's H": 1.49, "its Hf to an inhibitor's O": 2.42}, "height_of_its_Hf_above_the_undisturbed_layer's_highest_heavy_atom_Å": 0.6, "bader_charge_of_the_bound_molecule_e": 0.12, "binding_energy_eV": {"r²SCAN+rVV10": -1.09, "rev-vdW-DF2": -0.78, "optB88-vdW": -1.24, "HSE06-D3(BJ)": -1.08, "ωB97M-V": -1.17, "spread": "0.46 eV (42%)"}, "vibrations": "estimated", "desorption": {"log10_prefactor_per_second_at_250_C": 22.0, "log10_rate_constant_per_second": {"r²SCAN+rVV10": [10.1, 12.4, "at once"], "rev-vdW-DF2": ["at once", "at once", "at once"], "optB88-vdW": [8.3, 10.9, 12.7], "HSE06-D3(BJ)": [10.1, 12.4, "at once"], "ωB97M-V": [9.0, 11.5, "at once"]}}}, "other_reactions": [{"equation": "[C₂H₃O₂]* + Hf(NMe₂)₄ → NMe₂* + [C₂H₃O₂]Hf(NMe₂)₃*, where the inhibitor's group is in square brackets", "doubts": ["Some of these results are doubtful; see the notes after them."], "notes_on_the_results": {"doubts": ["At 250 °C its product mostly falls back.", "Its saddle wasn't followed down to the reactants and the products.", "Other bonds changed too, or an inhibitor was pushed up, and the energies include that."]}}]}}, "run_times": {"about": "Measured hours of all the calculations that this pair draws on, most of which other records share. A card is a GPU.", "programs": ["dft", "dft", "PET-MAD-S 1.6.0", "simple-dftd3 1.7"], "r²SCAN+rVV10": {"core_hours": 1415.96, "card_hours": 0.02}, "rev-vdW-DF2": {"core_hours": 174.87}, "optB88-vdW": {"core_hours": 160.79}, "HSE06-D3(BJ)": {"core_hours": 16.75, "card_hours": 0.21}, "ωB97M-V": {"core_hours": 53.56, "card_hours": 0.49}, "searches, and other runs": {"core_hours": 804.63, "card_hours": 0.29}}}